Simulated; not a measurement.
{"formula": "CsGdTe2", "space_group": "P6_3/mmc", "property": "relaxed structure and formation energy", "method": {"name": "r²SCAN+rVV10", "program": "dft"}, "notes": ["A learned potential took the relaxation's first steps, and DFT finished it. No distortion of lower symmetry was looked for, except any that an order of spins or orbitals brings, so the crystal may be unstable against one.", "The values with spin–orbit coupling rest on a further run, with no atom moved and the spins started along c. All the others leave it out.", "The hull is built from a list of measured and predicted phases of these elements, in the same method. Most of those were relaxed by a learned potential and then loosely by DFT, which in a few left the potential's cell as it was.", "The formation energy is relative to bcc Cs, ferromagnetic hcp Gd and trigonal Te.", "Its gap is called direct or indirect in the zone of the magnetic cell, which is twice as large as the crystal's primitive cell and folds its bands.", "The gap in r²SCAN+rVV10 is typically 20 to 30% too narrow, by our tests.", "With spin–orbit coupling a gap in r²SCAN+rVV10 is usually too narrow, so it needn't be nearer the real one than the gap without.", "r²SCAN+rVV10 can choose the wrong magnetic order, or give one to a crystal that really has none."], "caution": "Some of these results are doubtful; see the notes after them.", "structure": {"cell": {"a": 4.536, "c": 17.704}, "sites": [["Cs", "2c", "1/3", "2/3", 0.25], ["Gd", "2a", 0, 0, 0], ["Te", "4f", "1/3", "2/3", 0.5966]], "relaxed_in": "r²SCAN+rVV10", "before_relaxation": {"source": "a calculated one from the Alexandria database", "space_group": "P6_3/mmc", "cell": {"a": 4.599, "c": 17.822}, "sites": [["Cs", "2c", "1/3", "2/3", 0.25], ["Gd", "2a", 0, 0, 0], ["Te", "4f", "1/3", "2/3", 0.5954]]}}, "values": {"formation_energy_eV_per_atom": -1.648, "energy_above_hull_meV_per_atom": 0, "cohesive_energy_eV_per_atom": 4.17, "band_gap_eV": 1.64, "gap_is_direct": true, "least_direct_gap_eV": 1.64, "density_g_per_cm3": 5.74, "volume_Å3_per_atom": 39.44, "magnetic_order": "antiferromagnetic", "kind_of_order_is_decided_in_this_method": true, "net_moment_μB_per_formula_unit": 0.0, "formation_energy_with_spin_orbit_eV_per_atom": -1.642, "band_gap_with_spin_orbit_eV": 1.38, "dimensions_of_bonding": 3, "is_polar": false, "nearest_neighbours_Å": {"Gd–Te": 3.13, "Cs–Te": 3.77}, "neighbours": {"Cs": "6 Te at 3.77 Å [CsTe₆ trigonal prism]", "Gd": "6 Te at 3.13 Å [GdTe₆ octahedron]", "Te": "3 Gd at 3.13 Å and 3 Cs at 3.77 Å"}, "lowest_mixture_of_other_formulas": [{"formula": "CsGd3Te5", "space_group": "Pnma", "share_of_atoms": 0.75, "formation_energy_eV_per_atom": -1.655, "structure_is_by_analogy": true}, {"formula": "Cs2Te", "space_group": "Pnma", "share_of_atoms": 0.25, "formation_energy_eV_per_atom": -1.257, "structure_is_from": "the Materials Project"}], "energy_above_that_mixture_meV_per_atom": -92}, "notes_on_the_results": {"notes": ["Through its 6 Te, Gd shares edges with 6 Gd. That count leaves out Cs.", "Another structure of this formula, one built by analogy with a form of CsNdTe₂, in space group R-3m, lies 2 meV per atom above the crystal, which counts as a tie, and has nearly the same volume.", "The relaxed crystal is itself among the listed phases, one built by analogy with a form of CsGdS₂."], "on_the_method": {"known_error": "On compounds with a large volume per atom in our tests, it missed measured formation enthalpies by 0.06 eV per atom and volumes by 1.7% on average. Its competing phases and elements may have used any of our builds. Put on one zero, their energies agreed within 0.13 meV per atom in nine of ten, but about one magnetic run in fifty ended in another state."}}, "run_times": {"relaxation_and_ground_state": ["The learned potential PET-OMat, first guess at the structure, which DFT may not use (8 atoms): 13 s on 4 vCPUs (Intel Xeon).", "r²SCAN+rVV10 single point, 5 runs (spin-polarised): from 18 s (8 atoms, 50 k-points, light settings) to 40 s (8 atoms, 50 k-points) on 4 vCPUs (Intel Xeon), summing to 2.2 min.", "r²SCAN+rVV10 single point, 3 runs (16 atoms, 36 k-points, spin-polarised, light settings): 7 to 13 s each on 16 vCPUs, summing to 29 s.", "r²SCAN+rVV10 relaxation, 3 runs (spin-polarised): from 30 s (8 atoms, 192 k-points, 5 steps) to 41 s (8 atoms, 50 k-points, 5 steps) on 16 vCPUs (Intel Xeon), summing to 1.7 min.", "r²SCAN+rVV10 single point with band energies, 3 runs (16 atoms, spin-polarised): from 18 s (96 k-points, bands at 16 k-points) to 65 s (96 k-points, bands at 42 k-points) on 16 vCPUs, summing to 1.8 min.", "r²SCAN+rVV10+SOC single point with band energies, 2 runs (16 atoms, 12 k-points): 34 s (with a search for the band edges over many further k-points) and 40 s (bands at 12 k-points) on 16 vCPUs (Intel Xeon).", "Together these used 92 vCPU-minutes."]}}